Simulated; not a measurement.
{"formula": "AlTaW2O8", "space_group": "P2/c", "property": "refractive index and optical absorption", "method": {"name": "r²SCAN+U by independent particles, moved to HSE06's gap, without excitons, local fields, phonons or spin–orbit coupling", "program": "dft", "known_error": "We have no test on magnets, and in our tests on 54 other crystals with direct gaps over 1.2 eV, it missed the refractive index measured below the gap by 3% on average."}, "notes": ["In a magnet one shift for all transitions is crude, and those within an ion's own shell, which colour many such crystals, are missing. If p, d or f levels of W form a band edge, spin–orbit coupling mixes them, which can brighten a weak or forbidden transition, though not one that parity forbids, and can shrink the spread between polarisations.", "Spin–orbit coupling, which is left out, may change the gap and this spectrum.", "The onsets share the error of HSE06's gap. In our one test on a magnet of a 4d or 5d metal HSE06's gap was about 2 eV wider than the measured one, and in 44 magnetic insulators of 3d metals it missed by 0.7 eV on average.", "The remaining notes are on the crystal's structure and ground state.", "The gap in r²SCAN+U may be too narrow, but a U on Mo or W can also open a gap in a crystal that is really a metal.", "The magnetic orders were compared without spin–orbit coupling, which is strong on W, and can change which is lowest.", "r²SCAN+U can choose the wrong magnetic order, or give one to a crystal that really has none."], "caution": "Some of these results are doubtful; see the notes after them.", "structure": {"cell": {"a": 5.075, "b": 5.56, "c": 10.633, "beta": 119.67}, "sites": [["Al", "2e", 0, 0.1653, 0.25], ["Ta", "2f", 0.5, 0.8631, 0.25], ["W", "4g", 0.2423, 0.3507, 0.9976], ["O", "4g", 0.0223, 0.3799, 0.1205], ["O", "4g", 0.0512, 0.1028, 0.6372], ["O", "4g", 0.4288, 0.133, 0.3581], ["O", "4g", 0.4809, 0.3679, 0.8815]], "relaxed_in": "r²SCAN+U (U = 3 eV on W)", "starting_structure": "a calculated one from the Alexandria database"}, "values": {"refractive_index_at_long_wavelengths": 2.42, "electronic_permittivity": 5.85, "refractive_index_at_589_nm": 2.58, "refractive_index_at_589_nm_by_polarisation": {"along b": 2.54, "at 41° from a": 2.57, "at 11° from c": 2.64}, "birefringence_at_long_wavelengths": 0.109, "birefringence_at_589_nm": 0.099, "abbe_number": null, "onset_of_direct_absorption_at_1_per_μm_eV": 1.54, "onset_above_band_gap_eV": 0.21, "onset_of_direct_absorption_at_10_per_μm_eV": 2.33, "direct_absorption_at_589_nm_per_μm": 2.4, "efficiency_of_an_ideal_solar_cell_0.5_μm_thick_by_direct_absorption_percent": 27.4}, "ground_state": {"method": "r²SCAN+U", "program": "dft", "energy_above_hull_meV_per_atom": 53, "magnetic_order": "antiferromagnetic"}, "notes_on_the_results": {"notes": ["Every transition is moved down by 0.49 eV, which makes the least direct gap 1.34 eV, as in HSE06. That is also its band gap.", "The transition across r²SCAN+U's least direct gap, at Γ, is weak: its Kane energy 2|p|²/m is 0.03 eV, as a mean over polarisations. That is summed over the 2 transitions within about 0.03 eV of the lowest. The first transition at that point whose mean Kane energy is 1 eV or more lies 2.81 eV higher.", "Some polarisation reaches 1 per μm at 1.46 eV, and at 1.57 eV all of them do, a spread of 0.11 eV. The first polarisation lies nearly perpendicular to the ab plane and the last along b, 90° apart.", "Up to 8 eV, the mean ε₂, smoothed by 0.1 eV, has peaks of 0.89 at 1.9 eV, 2.4 at 2.8 eV and 4.9 at 5.9 eV.", "Light of 589 nm lies above the direct gap, so the index there is the real part of a complex one, which we haven't tested and which can change fast with the wavelength. The mean index rises by 0.0462 from 656 to 486 nm, for an Abbe number of 34.3, which doesn't count, since the crystal absorbs at or near those wavelengths.", "Sunlight (AM1.5G) offers 35.1 mA/cm² above the band gap of 1.34 eV, of which a film 500 nm thick on a mirror, with no reflection at its front, absorbs 28.8. With only the radiative loss of a perfect absorber with that gap, a film's efficiency would be 27.4%.", "HSE06 can hold up moments and open a false gap in a compound of a 4d or 5d metal that is really a metal, as many ruthenates and molybdates are.", "The remaining notes are on the crystal's structure and ground state.", "Learned potentials relaxed some other structures of this formula and put them higher, and DFT didn't calculate them, so one may still be lower.", "A U works against bonds between atoms of Mo or W, and favours moments in their place. In this crystal, atoms of Mo or W have moments, and their polyhedra share edges or faces. Not all such neighbours really bond. But if these do, their moments, their couplings and the gap may be false, and a form with shorter bonds may be more stable. An oxide may also seem much more stable than it is: of 36 with such moments, the U lowered the energy above the hull in 28, and by over 100 meV per atom in 11."]}, "run_times": {"this_property": ["HSE06 single point with band energies, 2 runs (24 atoms, 36 k-points, bands at 8 k-points, spin-polarised): 1.8 to 1.9 min each on 16 vCPUs (AMD EPYC).", "PBEsol+U single point, 2 runs (24 atoms, 12 k-points, spin-polarised): 12 to 14 s each on 4 vCPUs (AMD EPYC).", "PBEsol+U search for the lowest filling of the orbitals (24 atoms, 12 k-points, spin-polarised, light settings): 87 s on 4 vCPUs (AMD EPYC).", "r²SCAN+U single point with independent-particle optics (24 atoms, 150 k-points, 75-point k-mesh for the optics, 184 bands, k·p interpolation between the k-points, spin-polarised): 53 s on 16 vCPUs (AMD EPYC).", "r²SCAN+U single point with independent-particle optics (24 atoms, 150 k-points, 1 k-point for the optics, 63 empty bands, spin-polarised): 1.7 min on 16 vCPUs (AMD EPYC).", "Together these used 1.8 vCPU-hours."]}}